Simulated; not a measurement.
{"formula": "Sr2GaBr", "space_group": "P2_1/m", "property": "relaxed structure and formation energy", "method": {"name": "r²SCAN+rVV10", "program": "dft"}, "notes": ["A learned potential took the relaxation's first steps, and DFT finished it. No distortion of lower symmetry was looked for, except any that an order of spins or orbitals brings, so the crystal may be unstable against one.", "The hull is built from a list of measured and predicted phases of these elements, in the same method. Most of those were relaxed by a learned potential and then loosely by DFT, which in a few left the potential's cell as it was.", "A label such as Sr1 counts that element's sites, in the structure's order.", "Our list of phases has no other structure of this formula, so none was compared."], "caution": "Some of these results are doubtful; see the notes after them.", "values": {"formation_energy_eV_per_atom": -1.177, "energy_above_hull_meV_per_atom": 1, "cohesive_energy_eV_per_atom": 3.28, "band_gap_eV": 0.0, "states_at_fermi_level_per_eV_per_atom": 0.15, "unenhanced_sommerfeld_coefficient_mJ_per_K2_per_mol_of_atoms": 0.35, "density_g_per_cm3": 4.29, "volume_Å3_per_atom": 31.47, "magnetic_order": "none", "dimensions_of_bonding": 3, "is_polar": false, "nearest_neighbours_Å": {"Ga–Ga": 2.77, "Sr–Ga": 3.21, "Sr–Br": 3.29}, "neighbours": {"Sr1": "4 Ga (1 at 3.24, 2 at 3.25 and 1 at 3.37 Å), 2 Br at 3.29 Å and 2 Sr at 3.84 Å", "Sr2": "3 Ga (2 at 3.21 and 1 at 3.35 Å) and 4 Br (1 at 3.33, 2 at 3.34 and 1 at 3.35 Å)", "Ga": "2 Ga at 2.77 Å (107° apart) and 7 Sr at 3.21 to 3.37 Å", "Br": "6 Sr at 3.29 to 3.35 Å [BrSr₆ octahedron, angles 73 to 104°]"}, "lowest_mixture_of_other_formulas": [{"formula": "Sr2Ga2Br", "space_group": "R-3m", "share_of_atoms": 0.625, "formation_energy_eV_per_atom": -1.157, "structure_is_from": "Alexandria"}, {"formula": "SrBr2", "space_group": "P4/n", "share_of_atoms": 0.188, "formation_energy_eV_per_atom": -2.424, "structure_is_from": "the Materials Project"}, {"formula": "Sr", "share_of_atoms": 0.188}], "energy_above_that_mixture_meV_per_atom": 1}, "structure": {"cell": {"a": 6.324, "b": 4.451, "c": 9.137, "beta": 101.77}, "sites": [["Sr", "2e", 0.1705, 0.25, 0.1503], ["Sr", "2e", 0.312, 0.25, 0.6997], ["Ga", "2e", 0.6281, 0.25, 0.042], ["Br", "2e", 0.7753, 0.25, 0.5792]], "relaxed_in": "r²SCAN+rVV10", "before_relaxation": {"source": "a calculated one from the Alexandria database", "space_group": "P2_1/m", "cell": {"a": 6.425, "b": 4.51, "c": 9.261, "beta": 101.39}, "sites": [["Sr", "2e", 0.1701, 0.25, 0.149], ["Sr", "2e", 0.3112, 0.25, 0.7022], ["Ga", "2e", 0.6286, 0.25, 0.0414], ["Br", "2e", 0.7745, 0.25, 0.5796]]}}, "notes_on_the_results": {"notes": ["The states at the Fermi level are averaged over about 0.1 eV. Its bands overlap so little that this average may be what gives it most of them, so they and the Sommerfeld coefficient are only rough.", "Through its 2 Br, Sr1 shares an edge with 1 Sr, and corners with 8 Sr (Sr–Br–Sr 73 to 177°). Through its 4 Br, Sr2 shares edges with 5 Sr, and corners with 10 Sr (Sr–Br–Sr 73 to 177°). That count leaves out Ga.", "The formation energy is relative to fcc Sr (ferromagnetic in r²SCAN+rVV10, unlike the real metal; the moments lower that metal by about 8 meV per Sr atom), α-Ga and solid Br₂.", "The relaxed crystal is itself among the listed phases, one from Alexandria.", "No lower state came from starting with parallel or opposed spins.", "Any gap is under 0.05 eV, as the valence and conduction bands touch or nearly do.", "Its bands, in r²SCAN+rVV10, touch or overlap only slightly, and that functional can close a real gap."], "on_the_method": {"known_error": "On compounds with a large volume per atom in our tests, it missed measured formation enthalpies by 0.06 eV per atom and volumes by 1.7% on average. Its competing phases and elements may have used any of our builds. Put on one zero, their energies agreed within 0.13 meV per atom in nine of ten, but about one magnetic run in fifty ended in another state."}}, "run_times": {"relaxation_and_ground_state": ["The learned potential PET-MAD, first guess at the structure, which DFT may not use (8 atoms): 23 s on 4 vCPUs (AMD EPYC).", "r²SCAN+rVV10 single point, 5 runs (8 atoms): from 15 s (150 k-points, light settings) to 49 s (36 k-points, spin-polarised) on 4 vCPUs (Intel Xeon), summing to 2.2 min.", "r²SCAN+rVV10 single point, 8 runs: from 7 s (8 atoms, 336 k-points) to 21 s (16 atoms, 75 k-points, spin-polarised, light settings) on 16 vCPUs, summing to 79 s.", "r²SCAN+rVV10 relaxation (8 atoms, 144 k-points, 5 steps): 10 s on 16 vCPUs (AMD EPYC).", "r²SCAN+rVV10 single point with band energies, 3 runs (8 atoms, 200 k-points): from 5 s (bands at 15 k-points) to 10 s (bands at 272 k-points) on 16 vCPUs (AMD EPYC), summing to 21 s.", "Together these used 40 vCPU-minutes."]}}